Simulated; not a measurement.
{"title": "On HfF₄(100), AlH(CH₃)₂ hands one H to one Hf atom, and leaves with one of the surface's halogen atoms", "sort": "barrier of a ligand exchange", "process": "A model of a step in thermal atomic layer etching. Materials and reagents are varied systematically, so this pair needn't be a known or workable etch.", "equation": "F* + AlH(CH₃)₂ → H* + AlF(CH₃)₂", "notation": "A star marks what is bound to the surface. Each gas is the one written molecule, though some would condense or form dimers, as those of Al and Ga do strongly.", "surface": "HfF₄(100). The reacting atom is one of the top Hf atoms, chosen for its low coordination. It starts with 6 F as neighbours, of which 1 F is terminal. Only paths that hand the ligand to that atom were searched.", "series": [{"series": "On fluorides and fluorinated surfaces, AlH(CH₃)₂ hands one H to a metal atom, and leaves with one of the surface's halogen atoms", "what_changes": "the surface", "here": "HfF₄(100)"}, {"series": "On surfaces of HfF₄, AlH(CH₃)₂ hands one H to a metal atom, and leaves with one of the surface's halogen atoms", "what_changes": "the face or the site", "here": "HfF₄(100)"}, {"series": "On HfF₄(100), a reagent hands one H to one Hf atom, and leaves with one of the surface's halogen atoms", "what_changes": "the reagent", "here": "AlH(CH₃)₂"}, {"series": "On HfF₄(100), Al(CH₃)₂L hands one L to one Hf atom, and leaves with one of the surface's halogen atoms", "what_changes": "the ligand L", "here": "H"}], "method": {"slab": "The slab was cut from the crystal, at r²SCAN+rVV10's lattice, as a stoichiometric and nonpolar one whose ending the learned potential PET-MAD chose. Both its sides were relaxed in r²SCAN+rVV10 before its lowest atoms were held. For this record DFT relaxed all but the 54 held atoms of the slab's 160 (Hf₃₂F₁₂₈), in a periodic cell of 12.51 by 12.51 Å at 104° (1.52 nm²) that is 30 Å high.", "dft": "Plane-wave PAW DFT, with a cutoff of 570 eV (around which the plane waves fade out), the Γ point alone, Gaussian smearing of 0.02 eV and a dipole correction. Each gas is one molecule in a box, at the same cutoff. Structures were converged on r²SCAN+rVV10's own forces, to 0.03 eV/Å unless a doubt says otherwise, by our optimiser, in which a learned potential only chooses the next point. Each energy is then a single point with a search for lower electronic states, magnetic ones included. The values in HSE06-D3(BJ), rev-vdW-DF2, RPBE and ωB97M-V are such single points on r²SCAN+rVV10's structures, and not those methods' own minima or saddles. RPBE has no dispersion term, so can put a state that dispersion binds, as it does a large adsorbed molecule, far too high.", "search": "Paths were searched with the potential PET-MAD (PET-MAD-S 1.6, learned from r²SCAN without spin), with D3(BJ) added. From 15 choices of reacting atoms it relaxed 224 poses with the bonds half made, tried to climb from 44 of them to saddles, and drove the bonds from 20 other starts, and found 23 paths, repeats included. The choices were of these sorts: Al goes to a terminal F of the same Hf atom; Al goes to a terminal F that isn't bonded to that Hf atom; Al goes to a bridging F of the same Hf atom; Al goes to a bridging F that isn't bonded to that Hf atom. 5 of the lowest paths were then tried in DFT. The record gives one that runs downhill from the gas if there is one, and otherwise the lowest, preferring those without side reactions. Each saddle has a negative curvature in DFT, and was followed down on both sides. A lower path, or another reaction altogether, may exist. Any barrier between the gas and the path's start wasn't searched for in DFT. Where a path's products lie above its saddle, it was ranked mostly by their energy in the potential. The potential also searched for deeper bound states, from about 30 starts in which the ligand had already passed. In r²SCAN+rVV10, none had a rise to the products over 0.1 eV above the path's largest.", "zero_point_terms": "They are harmonic, from the vibrations of 17 atoms at and around the reacting bonds, with all the others held.", "warnings": "The optimiser's points go through the program's interface for dynamics, which can warn of a trajectory's energy whenever the search jumps to an unrelated structure. A real change of electronic state at a given structure shows against its single point, and is then listed as a doubt."}, "known_errors": ["This sort missed our check against the temperatures at which chlorosilanes begin to exchange Cl for F on fluoride powders, which tests only an order. Over 14 cases, the path's highest point over the free reagent in r²SCAN+rVV10 put 16 of 22 like pairs (73%) in the measured order, where the mark was 75% and chance gives 50%. No other reagent or sort of surface was tested. Si(CH₃)₄, which doesn't react, lay above SiCl₄ on 5 of the 5 fluorides that have both values, where the mark was 5 of 6. No single step's measured barrier was found.", "A search with twice the effort and another seed led DFT to a highest saddle or a product over 0.1 eV lower in 8 of 28 repeated cases (by up to 1.19 eV), and to another sort of outcome in 3. On bare oxides alone, it found a lower one in 4 of 7. A finer k-mesh changed 14 cases' energies by 0.003 eV on average (0.4% of their mean size), and by at most 0.01.", "Molecules and crystals passed our check of the changes between like cases, against measured or tabulated enthalpies, which include the vibrations that these energies lack. r²SCAN+rVV10's mean errors, with their shares of the enthalpies' mean size, were 0.17 eV (5%) for 19 sublimations of halides, 0.10 eV (9%) for 13 gaseous dimers and adducts, 0.31 eV (33%) for 9 gas reactions that each exchange two to four F for Cl (half of it from InF₃ alone) and 0.33 eV (35%) for 4 reactions that form gaseous acetylacetonates. In the first two groups its values mostly lie above the enthalpies. On r²SCAN+rVV10's structures the four shares were 4, 8, 50 and 52% in HSE06-D3(BJ); 11, 10, 39 and 46% in rev-vdW-DF2; 43, 42, 41 and 53% in RPBE; 4, 5, 35 and 24% in ωB97M-V.", "Energies are electronic ones, extrapolated to no smearing, with no zero-point, thermal or entropy terms and no spin–orbit coupling. They hold for this slab and coverage, and the slab's size wasn't varied for this case."], "reacting_bonds": {"site_and_mechanism": "Al goes to a terminal F of the same Hf atom", "bonds_to_form": ["H162–Hf30", "Al161–F148"], "bonds_to_break": ["Al161–H162"], "bonds_free_to_break_or_stay": ["F148–Hf30"]}, "outcome": "One saddle was found on the path. The step's largest rise is from the adsorbed complex to the products apart.", "values": [{"quantity": "barrier", "definition": "The energy of the saddle less that of the adsorbed complex. The path itself starts 0.14 eV above the latter, and no barrier between those two was calculated.", "eV": {"r²SCAN+rVV10": 0.6, "HSE06-D3(BJ)": 0.61, "rev-vdW-DF2": 0.54, "RPBE": 0.51, "ωB97M-V": 0.45}, "agreement": "The slab's 4 methods with dispersion span 0.16 eV, or 27% of r²SCAN+rVV10's value.", "zero_point_term_to_add_eV": {"r²SCAN+rVV10": -0.03}}, {"quantity": "saddle's energy from the gas", "definition": "The energy of the saddle less that of the reactants apart. It's negative where the saddle lies below the gas's level.", "eV": {"r²SCAN+rVV10": -1.33, "HSE06-D3(BJ)": -1.24, "rev-vdW-DF2": -1.03, "RPBE": -0.16, "ωB97M-V": -1.37}, "agreement": "The slab's 4 methods with dispersion agree on the sign, and span 0.34 eV, or 26% of r²SCAN+rVV10's value. RPBE, without dispersion, has the same sign as r²SCAN+rVV10.", "zero_point_term_to_add_eV": {"r²SCAN+rVV10": 0.09}}, {"quantity": "reverse barrier", "definition": "The energy of the saddle less that of the path's end.", "eV": {"r²SCAN+rVV10": 0.32, "HSE06-D3(BJ)": 0.32, "RPBE": 0.21, "ωB97M-V": 0.31}, "zero_point_term_to_add_eV": {"r²SCAN+rVV10": -0.01}}, {"quantity": "largest rise", "definition": "Each method's own largest rise from one state to a later one, between the reactants and the products, among the states that it calculated. In r²SCAN+rVV10 it's from the adsorbed complex to the products apart.", "eV": {"r²SCAN+rVV10": 2.38, "HSE06-D3(BJ)": 2.26, "rev-vdW-DF2": 2.03, "RPBE": 1.14, "ωB97M-V": 2.21}, "agreement": "The slab's 4 methods with dispersion span 0.35 eV, or 15% of r²SCAN+rVV10's value.", "zero_point_term_to_add_eV": {"r²SCAN+rVV10": -0.1}}, {"quantity": "adsorption energy", "definition": "The energy of the adsorbed complex less that of the reactants apart. It's negative where the gas binds. That state is a chemically bound adduct, with Al161–F141 formed. Only places near the reacting sites were searched.", "eV": {"r²SCAN+rVV10": -1.92, "HSE06-D3(BJ)": -1.85, "rev-vdW-DF2": -1.57, "RPBE": -0.67, "ωB97M-V": -1.83}, "agreement": "The slab's 4 methods with dispersion agree on the sign, and span 0.35 eV, or 18% of r²SCAN+rVV10's value. RPBE, without dispersion, has the same sign as r²SCAN+rVV10.", "zero_point_term_to_add_eV": {"r²SCAN+rVV10": 0.12}}, {"quantity": "reaction energy", "definition": "The energy of the products apart less that of the reactants apart. It's negative where the step releases energy. The surface after was relaxed from this path's end, and may not be in its lowest form.", "eV": {"r²SCAN+rVV10": 0.46, "HSE06-D3(BJ)": 0.41, "rev-vdW-DF2": 0.47, "RPBE": 0.47, "ωB97M-V": 0.38}, "agreement": "The slab's 4 methods with dispersion agree on the sign, and span 0.09 eV, or 20% of r²SCAN+rVV10's value. RPBE, without dispersion, has the same sign as r²SCAN+rVV10.", "zero_point_term_to_add_eV": {"r²SCAN+rVV10": 0.01}}, {"quantity": "reaction energy before anything leaves", "definition": "The energy of the path's end less that of the reactants apart.", "eV": {"r²SCAN+rVV10": -1.65, "HSE06-D3(BJ)": -1.56, "rev-vdW-DF2": -1.28, "RPBE": -0.37, "ωB97M-V": -1.68}, "agreement": "The slab's 4 methods with dispersion agree on the sign, and span 0.40 eV, or 24% of r²SCAN+rVV10's value. RPBE, without dispersion, has the same sign as r²SCAN+rVV10.", "zero_point_term_to_add_eV": {"r²SCAN+rVV10": 0.1}}, {"quantity": "desorption energy of what leaves", "definition": "The energy of the products apart less that of the path's end. It includes the surface's relaxation afterwards, and no barrier to it was searched for.", "eV": {"r²SCAN+rVV10": 2.11, "HSE06-D3(BJ)": 1.97, "rev-vdW-DF2": 1.74, "RPBE": 0.84, "ωB97M-V": 2.06}, "agreement": "The slab's 4 methods with dispersion agree on the sign, and span 0.37 eV, or 18% of r²SCAN+rVV10's value. RPBE, without dispersion, has the same sign as r²SCAN+rVV10.", "zero_point_term_to_add_eV": {"r²SCAN+rVV10": -0.09}}, {"quantity": "reaction energy once the surface has settled", "definition": "The same equation's energy, with the surface after in the lowest form that a separate search found for the ligand on that atom. It was relaxed by DFT, at a cutoff of 570 eV throughout, and no path to it was calculated. This record's doubts don't cover that form.", "eV": {"r²SCAN+rVV10": 0.33, "rev-vdW-DF2": 0.3, "HSE06-D3(BJ)": 0.26, "ωB97M-V": 0.27}}], "rate_constants": {"about": "log₁₀ of rates in s⁻¹ over one saddle at one site, by harmonic transition-state theory. Each takes its method's energies, and r²SCAN+rVV10's quantum vibrations of the atoms that the zero-point terms cover, with those under 50 cm⁻¹ raised to that. The spread is that of the methods with dispersion. It isn't the whole error, since tunnelling, other paths, anharmonic motion and the other atoms' entropy are left out. None is given where a barrier is too low for the theory, or from a molecule that the method binds by under 3kT. They haven't been checked against measurements, and aren't rates of growth or etching.", "tables": [{"of": "From the adsorbed complex over the saddle. The molecule can desorb instead, so this doesn't rank gases by how readily they react. The products lie above this saddle, so the whole step can be far slower.", "rates": [{"celsius": 150, "log10_per_second": {"r²SCAN+rVV10": 5.5, "HSE06-D3(BJ)": 5.4, "rev-vdW-DF2": 6.2, "RPBE": 6.5, "ωB97M-V": 7.2}, "spread_in_decades": 1.8}, {"celsius": 250, "log10_per_second": {"r²SCAN+rVV10": 6.8, "HSE06-D3(BJ)": 6.7, "rev-vdW-DF2": 7.4, "RPBE": 7.6, "ωB97M-V": 8.2}, "spread_in_decades": 1.5}, {"celsius": 350, "log10_per_second": {"r²SCAN+rVV10": 7.7, "HSE06-D3(BJ)": 7.6, "rev-vdW-DF2": 8.2, "RPBE": 8.4, "ωB97M-V": 8.9}, "spread_in_decades": 1.3}]}, {"of": "Backwards from the path's end over the saddle. The molecule can desorb instead, so this doesn't rank gases by how readily they react.", "rates": [{"celsius": 150, "log10_per_second": {"r²SCAN+rVV10": 9.0, "HSE06-D3(BJ)": 9.0, "rev-vdW-DF2": 9.8, "RPBE": 10.2, "ωB97M-V": 9.1}, "spread_in_decades": 0.8}, {"celsius": 250, "log10_per_second": {"r²SCAN+rVV10": 9.7, "HSE06-D3(BJ)": 9.7, "rev-vdW-DF2": 10.4, "RPBE": 10.7, "ωB97M-V": 9.8}, "spread_in_decades": 0.7}, {"celsius": 350, "log10_per_second": {"r²SCAN+rVV10": 10.2, "HSE06-D3(BJ)": 10.2, "rev-vdW-DF2": 10.7, "RPBE": 11.0, "ωB97M-V": 10.3}, "spread_in_decades": 0.5}]}]}, "notes": ["The potential also found a route to the products apart with no saddle, whose top it puts at +0.2 eV, so the gas may be able to leave without crossing this one.", "The bond Al161–F148 is already made at the path's start, so the reagent is chemically bound there, and any barrier to that bond's forming is unknown."], "states": {"about": "All of these are r²SCAN+rVV10's, unless a key names another method. An atom's number is its place in the cell, and a bonded neighbour is any atom within about 1.3 times the sum of the covalent radii, which at a saddle can be a mere contact. Energies count from the surface before the step, with any arriving gas far away. An imaginary wavenumber is from DFT's curvature along a direction that the optimiser's model gave, so its size is a lower limit. Stiff vibrations are the harmonic ones above 1300 cm⁻¹, of the atoms around the reacting bonds alone. A slab's gap and edges are those of the whole thin slab at its k-points, surface states and underside included, so they aren't the material's own. Where a molecule has no bound empty level, its LUMO is a state of its box. The dipole is the whole cell's, and is positive where its positive end is on top.", "in_order": [{"state": "the surface before the step", "is": "a minimum", "lengths_Å": {"F148–Hf30": 1.87}, "bonded_neighbours_Å": {"Hf30": "F148 1.87, F128 2.01, F134 2.02, F117 2.02, F139 2.04, F109 2.11", "F148": "Hf30 1.87"}, "bader_charges_e": {"Hf30": 2.91, "F148": -0.66}, "gap_eV": {"r²SCAN+rVV10": 6.04, "HSE06-D3(BJ)": 7.61}, "band_edges_from_the_vacuum_eV": {"r²SCAN+rVV10": {"highest_filled": -10.82, "lowest_empty": -4.78}, "HSE06-D3(BJ)": {"highest_filled": -11.98, "lowest_empty": -4.38}}, "dipole_e_Å": 0.0}, {"state": "the arriving gas", "is": "a molecule of AlC₂H₇", "lengths_Å": {"Al161–H162": 1.59}, "bonded_neighbours_Å": {"Al161": "H162 1.59, C167 1.95, C163 1.95", "H162": "Al161 1.59"}, "bader_charges_e": {"Al161": 2.32, "H162": -0.77}, "homo_lumo_gap_eV": {"r²SCAN+rVV10": 5.52, "HSE06-D3(BJ)": 6.16}}, {"state": "the adsorbed complex", "is": "a minimum off the path, the lowest that was found with the gas whole, which may lie at another site", "energy_eV": -1.92, "lengths_Å": {"Al161–H162": 1.73, "Al161–F141": 1.86, "H162–Hf30": 1.96}, "bonded_neighbours_Å": {"Hf30": "F148 1.87, F117 2.07, F134 2.08, F128 2.09, F139 2.09, F109 2.11, H162 1.96", "F141": "Al161 1.86, Hf21 2.04", "Al161": "H162 1.73, F141 1.86, C167 1.93, C163 1.94", "H162": "Al161 1.73, Hf30 1.96"}, "bader_charges_e": {"Hf30": 2.85, "F141": -0.83, "Al161": 2.4, "H162": -0.7, "sum over the atoms from the gas": 0.23}, "gap_eV": {"r²SCAN+rVV10": 2.67, "HSE06-D3(BJ)": 3.72}, "dipole_e_Å": 0.21, "other_bonds_since_the_reactants": "F141–Al161 formed"}, {"state": "the path's start", "is": "a minimum", "energy_eV": -1.78, "lengths_Å": {"H162–Hf30": 1.94, "Al161–F148": 1.85, "Al161–H162": 1.77, "F148–Hf30": 2.06}}, {"state": "the saddle", "is": "a saddle", "energy_eV": -1.33, "lengths_Å": {"H162–Hf30": 1.86, "Al161–F148": 1.78, "Al161–H162": 2.5, "F148–Hf30": 2.12}, "angles_deg": {"Al161–H162–Hf30": 103, "F148–Hf30–H162": 71, "H162–Al161–F148": 63, "Hf30–F148–Al161": 123}, "imaginary_wavenumber_per_cm": 132, "bonded_neighbours_Å": {"Hf30": "H162 1.86, F134 2.03, F117 2.04, F128 2.05, F139 2.10, F148 2.12, F109 2.13", "F148": "Al161 1.78, Hf30 2.12", "Al161": "F148 1.78, C167 1.92, C163 1.93", "H162": "Hf30 1.86"}, "bader_charges_e": {"Hf30": 2.8, "F148": -0.86, "Al161": 2.4, "H162": -0.55}, "gap_eV": {"r²SCAN+rVV10": 2.87, "HSE06-D3(BJ)": 3.93}, "dipole_e_Å": 0.32}, {"state": "the path's end", "is": "a minimum", "energy_eV": -1.65, "lengths_Å": {"H162–Hf30": 1.81, "Al161–F148": 1.83, "Al161–H162": 3.56, "F148–Hf30": 2.09}, "bonded_neighbours_Å": {"Hf30": "H162 1.81, F117 2.05, F134 2.05, F128 2.06, F148 2.09, F109 2.13, F139 2.15", "F148": "Al161 1.83, Hf30 2.09", "Al161": "F148 1.83, F150 1.89, C167 1.93, C163 1.93", "H162": "Hf30 1.81"}, "bader_charges_e": {"Hf30": 2.78, "F148": -0.85, "Al161": 2.46, "H162": -0.5}, "gap_eV": {"r²SCAN+rVV10": 2.41, "HSE06-D3(BJ)": 3.48}, "dipole_e_Å": 0.12, "other_bonds_since_the_reactants": "F150–Al161 formed"}, {"state": "the surface after the step", "is": "a minimum", "lengths_Å": {"H162–Hf30": 1.82}, "stiff_vibrations_per_cm": [1813], "bonded_neighbours_Å": {"Hf30": "H162 1.82, F128 2.00, F134 2.00, F139 2.03, F117 2.03, F109 2.12", "H162": "Hf30 1.82"}, "bader_charges_e": {"Hf30": 2.77, "H162": -0.52}, "gap_eV": {"r²SCAN+rVV10": 3.8, "HSE06-D3(BJ)": 4.88}, "band_edges_from_the_vacuum_eV": {"r²SCAN+rVV10": {"highest_filled": -8.6, "lowest_empty": -4.81}, "HSE06-D3(BJ)": {"highest_filled": -9.27, "lowest_empty": -4.39}}, "dipole_e_Å": -0.03}, {"state": "the leaving gas", "is": "a molecule of AlC₂H₆F", "lengths_Å": {"Al161–F148": 1.66}, "bonded_neighbours_Å": {"F148": "Al161 1.66", "Al161": "F148 1.66, C167 1.94, C163 1.94"}, "bader_charges_e": {"F148": -0.89, "Al161": 2.41}, "homo_lumo_gap_eV": {"r²SCAN+rVV10": 6.15, "HSE06-D3(BJ)": 6.68}}]}, "structures": {"about": "Positions in Å of the reacting groups and the atoms that hold them, with the vacuum along +z. The minima and saddles are r²SCAN+rVV10's. The slab is periodic in its plane, so two bonded atoms may be printed a cell apart.", "the path's start": "Hf30 4.20 6.52 17.85; F109 5.40 5.98 16.26; F117 3.98 4.52 18.10; F128 5.91 7.54 18.24; F134 3.69 8.36 17.17; F139 2.82 6.08 16.36; F148 2.45 6.82 18.90; F150 -0.91 8.22 18.84; Al161 3.04 6.62 20.65; H162 4.52 6.28 19.75; C163 3.27 8.36 21.46; H164 3.86 9.04 20.85; H165 2.31 8.84 21.64; H166 3.78 8.26 22.42; C167 2.33 4.98 21.40; H168 1.29 4.83 21.11; H169 2.87 4.08 21.08; H170 2.37 5.01 22.49", "the saddle": "Hf30 4.12 6.55 17.89; F109 5.48 5.93 16.36; F117 3.91 4.54 18.13; F128 5.90 7.49 18.29; F134 3.71 8.40 17.19; F139 2.90 6.09 16.24; F148 2.11 6.83 18.49; F150 -0.49 7.83 18.87; Al161 1.61 6.95 20.19; H162 4.03 6.52 19.75; C163 1.94 8.58 21.16; H164 2.92 9.02 20.99; H165 1.20 9.35 20.91; H166 1.83 8.36 22.22; C167 0.81 5.34 20.87; H168 0.02 4.94 20.23; H169 1.54 4.54 21.01; H170 0.37 5.55 21.85", "the path's end": "Hf30 4.15 6.54 17.94; F109 5.47 5.96 16.37; F117 3.93 4.51 18.09; F128 5.87 7.64 18.20; F134 3.64 8.37 17.15; F139 2.83 6.03 16.33; F148 2.24 6.87 18.73; F150 -0.38 7.63 18.86; Al161 1.00 7.13 20.06; H162 4.45 6.33 19.71; C163 1.38 8.73 21.07; H164 2.45 8.89 21.23; H165 0.99 9.65 20.63; H166 0.92 8.63 22.06; C167 0.51 5.43 20.82; H168 -0.07 4.78 20.16; H169 1.40 4.86 21.10; H170 -0.07 5.58 21.73"}, "run_times": ["search for a molecule's low forms with the learned potential OrbMol-v2, 2 runs (10 atoms): 14 to 18 s each on 8 vCPUs (AMD EPYC, Intel Xeon).", "search for the step's paths with the learned potential PET-MAD and D3(BJ) (170 atoms): 9,058 s on 16 vCPUs (AMD EPYC).", "r²SCAN+rVV10 relaxation, with the learned potential PET-MAD choosing the steps, 13 runs (160 to 170 atoms): 63 to 345 s each on 16 vCPUs (AMD EPYC, AMD EPYC 9755, Intel Xeon).", "r²SCAN+rVV10 single point, with a search for lower electronic states, 16 runs (160 to 170 atoms): 126 to 469 s each on 16 vCPUs (AMD EPYC, AMD EPYC 9755, Intel Xeon).", "r²SCAN+rVV10 relaxation of a molecule in the DFT code, with the learned potential PET-MAD choosing the steps, 3 runs (10 atoms): 21 to 28 s each on 8 vCPUs (AMD EPYC).", "r²SCAN+rVV10 single point of a molecule in the DFT code, with a search for lower electronic states, 5 runs (10 atoms): 26 to 62 s each on 8 vCPUs (AMD EPYC).", "r²SCAN+rVV10 search for saddles and their ends in the DFT code, with the learned potential PET-MAD choosing the steps (170 atoms): 3,891 s on 16 vCPUs (Intel Xeon).", "rev-vdW-DF2 single point of a molecule in the DFT code, with a search for lower electronic states, 4 runs (10 atoms): 22 to 37 s each on 8 vCPUs (AMD EPYC).", "RPBE single point of a molecule in the DFT code, with a search for lower electronic states, 4 runs (10 atoms): 12 to 24 s each on 8 vCPUs (AMD EPYC).", "HSE06-D3(BJ) single point of a molecule in the DFT code, with a search for lower electronic states, 4 runs (10 atoms): 26 to 53 s each on 8 vCPUs (AMD EPYC).", "ωB97M-V single point of a molecule in the DFT code, with a search for lower electronic states, 3 runs (10 atoms): 55 to 128 s each on 8 vCPUs (AMD EPYC).", "rev-vdW-DF2 single point, with a search for lower electronic states, 3 runs (160 atoms): 76 to 173 s each on 16 vCPUs (AMD EPYC, AMD EPYC 9755).", "RPBE single point, with a search for lower electronic states, 3 runs (160 atoms): 57 to 175 s each on 16 vCPUs (AMD EPYC, AMD EPYC 9755).", "HSE06-D3(BJ) single point, with a search for lower electronic states, 2 runs (160 atoms): 25 to 26 s each on one H100.", "ωB97M-V single point, with a search for lower electronic states, 2 runs (160 atoms): 65 to 72 s each on one H200.", "rev-vdW-DF2 single points on 4 structures in the DFT code, with a search for lower electronic states (170 atoms): 372 s on 16 vCPUs (AMD EPYC).", "RPBE single points on 4 structures in the DFT code, with a search for lower electronic states (170 atoms): 417 s on 16 vCPUs (AMD EPYC).", "HSE06-D3(BJ) single points on 4 structures in the DFT code, with a search for lower electronic states (170 atoms): 128 s on one H100.", "ωB97M-V single points on 4 structures in the DFT code, with a search for lower electronic states (170 atoms): 307 s on one H100.", "r²SCAN+rVV10 force constants by finite differences in the DFT code, 5 runs (160 to 170 atoms): 487 to 4,759 s each on 16 vCPUs (AMD EPYC, Intel Xeon).", "r²SCAN+rVV10 force constants by finite differences in the DFT code, 2 runs (10 atoms): 231 to 249 s each on 8 vCPUs (AMD EPYC).", "search for bound states with the learned potential PET-MAD and D3(BJ) (170 atoms): 470 s on 16 vCPUs (Intel Xeon).", "search for low forms with the learned potential PET-MAD and D3(BJ), 2 runs (155 to 160 atoms): 1,846 to 5,680 s each on 16 vCPUs (AMD EPYC, Intel Xeon).", "search for low forms with the learned potential PET-MAD and D3(BJ), 2 runs (155 to 160 atoms): 3,051 to 3,122 s each on 32 vCPUs (AMD EPYC).", "HSE06-D3(BJ) single point, with a search for lower electronic states (160 atoms): 29 s on one H200.", "ωB97M-V single point, with a search for lower electronic states (160 atoms): 84 s on one H100.", "r²SCAN+rVV10 relaxation of a molecule in the DFT code, with the learned potential OrbMol-v2 choosing the steps, 2 runs (10 atoms): 28 to 42 s each on 16 vCPUs (AMD EPYC).", "a run of the DFT code that needed more memory (10 atoms): 49 s on 8 vCPUs (AMD EPYC).", "ωB97M-V single point of a molecule in the DFT code, with a search for lower electronic states (10 atoms): 19 s on one H200."]}